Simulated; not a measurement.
{"formula": "BaAlSi4O3N5", "space_group": "Cmc2_1", "property": "orbital make-up of the electronic states", "method": {"name": "r²SCAN, with Löwdin's projections of the states", "program": "our DFT code", "known_error": "In our tests on 61 crystals, our DFT code and VASP agreed within 0.05 eV on a centre and 1 point on a share nine times in ten, but another choice of orbitals often changes a share by 10 to 60% of itself, and typically moves a centre by 0.1 eV, or by 0.3 for an early metal's d and 0.7 for a metal's p."}, "notes": ["Our DFT code projects the states on free atoms' orbitals, made orthogonal by Löwdin's method, and our own script averages over energy, so counts and shares are approximate.", "A shell's centre is the mean energy of the middle 80% of its filled states, over all its element's atoms, and its marks are the means around their 10% and 90% points. Its count includes its share of the bonds, so a formally empty shell has one too.", "What a shell has below the lowest energy that is counted, as in the 2s bands of N, O and F, is left out, so its count can be short.", "Energies are from the valence-band top, and states are counted down to −12 eV, or −17 for Ba 5p. A shell may have gaps between its marks, so its centre is a mean and needn't be a level. Weight in a distant band can pull a mark far out, and the centre too.", "The shares of the highest filled and the lowest empty state are means over any states that are degenerate with them. Those within 0.3 eV can differ, since a flatter band nearby can outweigh that state.", "The empty d shell of Ba is projected on for the shares, and not for the counts.", "The d shell of Ba is wide enough to take in part of the neighbours' states, so its weight in the filled states can be too high.", "These states are calculated without spin–orbit coupling, which would split Ba 5p.", "The remaining notes are on the crystal's structure and ground state.", "The gap in r²SCAN is typically 20 to 30% too narrow, by our tests."], "caution": "Some of these results are doubtful; see the notes after them.", "values": {"filled_shells": {"Ba 5p": {"electrons_per_atom": 5.9, "centre_eV": -11.99, "lower_mark_eV": -12.2, "upper_mark_eV": -11.4}, "Al 3p": {"electrons_per_atom": 0.8, "centre_eV": -4.25, "lower_mark_eV": -7.1, "upper_mark_eV": -0.5}, "Si 3p": {"electrons_per_atom": 1.1, "centre_eV": -5.42, "lower_mark_eV": -8.1, "upper_mark_eV": -2.7}, "O 2p": {"electrons_per_atom": 5.2, "centre_eV": -4.16, "lower_mark_eV": -7.1, "upper_mark_eV": -2.3}, "N 2p": {"electrons_per_atom": 4.6, "centre_eV": -3.7, "lower_mark_eV": -7.9, "upper_mark_eV": -0.5}}, "shares_within_0.3_eV_of_the_valence_band_top_percent": {"N 2p": 80, "O 2p": 6, "Si 3p": 3, "Ba 5d": 3, "Al 3p": 2, "the rest": 5}, "shares_within_0.3_eV_of_the_conduction_band_bottom_percent": {"Ba 5d": 40, "N 2p": 4, "Si 3p": 2, "Al 3p": 2, "O 2p": 1, "the rest": 51}, "shares_of_the_highest_filled_state_percent": {"N 2p": 79, "O 2p": 10, "Si 3p": 3, "Al 3p": 2, "the rest": 5}, "shares_of_the_lowest_empty_state_percent": {"Ba 5d": 33, "N 2p": 2, "Si 3p": 1, "Al 3p": 1, "the rest": 62}}, "structure": {"cell": {"a": 5.631, "b": 13.701, "c": 9.377}, "sites": [["Ba", "4a", 0, 0.0274, 0], ["Al", "4a", 0, 0.4714, 0.2712], ["Si", "4a", 0, 0.2891, 0.0607], ["Si", "4a", 0, 0.2976, 0.5029], ["Si", "8b", 0.2488, 0.3279, 0.7826], ["O", "4a", 0, 0.4, 0.1165], ["O", "8b", 0.2471, 0.4468, 0.7622], ["N", "4a", 0, 0.1999, 0.3788], ["N", "4a", 0, 0.2908, 0.875], ["N", "4a", 0, 0.4076, 0.4349], ["N", "8b", 0.2484, 0.2235, 0.1139]], "relaxed_in": "r²SCAN", "starting_structure": "a calculated one from the Open Quantum Materials Database"}, "ground_state": {"method": "r²SCAN", "program": "our DFT code", "energy_above_hull_meV_per_atom": 40, "magnetic_order": "none"}, "notes_on_the_results": {"notes": ["The highest energy at which Ba 5p holds most of the states is −11.55 eV, and the next band begins 1.80 eV above that.", "The rest of the states lies in shells that aren't named, such as most elements' outer s, or in no orbital, as between the atoms. At the conduction-band bottom it is so large that the named shells are a poor description. Most metals' empty p shells aren't projected on, so their neighbours' counts and shares take in part of that weight."]}, "run_times": {"this_property": ["Our DFT code, r²SCAN single point with density of states, 2 runs (28 atoms, 75 k-points, 726-point k-mesh for the density of states): 73 to 95 s each on 16 vCPUs (AMD EPYC).", "Of these, the runs added for the analysis of the shells (methods run: r²SCAN) used 25 vCPU-minutes.", "Of these, the runs added for the analysis of the band edges (methods run: r²SCAN) used 19 vCPU-minutes.", "A calculation may also rest on runs that weren't added for it."]}}